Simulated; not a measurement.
{"material": "amorphous As₃₅Sb₁₂Te₅₃", "nominal_atomic_percent": {"As": 35.0, "Sb": 12.0, "Te": 53.0}, "how_its_cells_were_made": "A learned potential (a NEP) cooled 6 melts of about 100 atoms (starting temperature 1200 K) at 0.7 K/ps, under 0.3 GPa, and another, PET-MAD, annealed them. VASP, in r²SCAN+rVV10 without spin, then relaxed each glass's atoms and volume at 0 K. The melts were cooled under a load, which was chosen to bring six trial glasses near their measured densities. So fast a quench leaves more disorder than a real glass has, and the composition may really crystallise or unmix.", "cells": 6, "density": {"method": "The volume that VASP's r²SCAN+rVV10 gave after the learned potential's quench.", "known_error": "It was about 4% under the measured density in 32 chalcogenide glasses and films.", "g_per_cm3": 5.49}, "thermal_conductivity": {"method": "Calculated by the harmonic theory of Allen and Feldman, in r²SCAN+rVV10 without spin, by our plane-wave PAW DFT code. That relaxed each cell's atoms again at its volume, to 0.003 eV/Å, and found its force constants by perturbation theory, at 300 eV and Γ. They were interpolated to 4×4×4 wavevectors, with the long-ranged forces of the Born charges. Those forces are left out in cells 1, 4 and 6, and the levels there are smeared by 0.05 eV. A mode's diffusivity sums its couplings to the others by the heat flux, and we gave that sum's delta function a Gaussian's standard deviation of 0.29 to 0.31 meV, which is four spacings of the lower half of the modes. The modes have Bose–Einstein statistics, and the structure is frozen at every temperature. Anharmonicity, the long free paths of sound waves, any electrons' heat and a film's interfaces are left out.", "known_error": "It usually reads low, and it failed its check on changes. For about 35 chalcogenide glasses and films at room temperature, it gave a median of about 0.75 of the measured value, and 0.6 to 1.15 for eight in ten. Most bulk selenides read about 0.7, as did Ge₂Sb₂Te₅, the best-measured film, while one laboratory's films and two Te-rich glasses mostly read high. It followed the changes among bulk Ge–Ga–Se glasses, but among like tellurides it did worse than assuming none. Other temperatures are unchecked, and many such glasses soften or crystallise below 600 K.", "numerical_tests": "In tests on about ten chalcogenide cells, another k-point moved the value at 300 K by up to 4%, and the recommended 500 eV by about 1% at most. Leaving out the Born charges' forces lowered it by 2 to 6%. VASP's force constants, with our own sum, gave 7% more in one cell. Twice the atoms moved GeSe₂'s by −1 ± 3%.", "cautions": ["Some of these results are doubtful; see the notes after them."], "at_300_k_w_per_m_k": 0.137, "its_standard_error_over_the_cells": 0.005, "by_cell_at_300_k_w_per_m_k": {"1": 0.155, "2": 0.13, "3": 0.123, "4": 0.145, "5": 0.133, "6": 0.135}, "thermal_diffusivity_at_300_k_mm2_per_s": 0.112, "by_temperature_w_per_m_k": {"100 K": 0.129, "150 K": 0.134, "200 K": 0.136, "250 K": 0.136, "300 K": 0.137, "400 K": 0.137, "500 K": 0.138, "600 K": 0.138}, "notes_on_the_results": {"cautions": ["In cells 3 and 4, some interpolated modes away from Γ are imaginary, and are left out.", "Cell 1: Its response to a field was very uneven, or off by over 10% by the program's estimate, so it was run again without the field.", "Cell 4: Its response to a field was very uneven, or off by over 10% by the program's estimate, so it was run again without the field."]}}, "minimum_thermal_conductivity": {"method": "Cahill and Pohl's formula, for comparison, with the speeds of sound from Voigt's averages of VASP's r²SCAN+rVV10 elastic constants. For those a learned potential proposed how the ions follow a strain.", "known_error": "It reads high. For about 35 chalcogenides, the value at 300 K was a median 1.3 times the measured one, and 1.1 to 2.1 for eight in ten. Such cells' Young's moduli average about 14% under the measured ones, so the speeds are probably a little low.", "longitudinal_and_transverse_speeds_km_per_s": [2.23, 1.21], "at_300_k_w_per_m_k": 0.25, "at_high_temperature_w_per_m_k": 0.25}, "thermodynamics": {"method": "Our harmonic sums over the same r²SCAN+rVV10 modes of our DFT code, at constant volume.", "known_error": "They weren't checked against measurements. They leave out anharmonicity, expansion, the glass transition and the configurational entropy.", "heat_capacity_j_per_g_k": {"100 K": 0.182, "150 K": 0.205, "200 K": 0.215, "250 K": 0.22, "300 K": 0.223, "400 K": 0.226, "500 K": 0.227, "600 K": 0.228}, "vibrational_entropy_at_300_k_j_per_k_and_mole_of_atoms": 47.0, "zero_point_energy_mev_per_atom": 20.3}, "vibrations": {"method": "Our sums over the same harmonic r²SCAN+rVV10 modes and Allen–Feldman diffusivities of our DFT code, with the cells pooled. A participation ratio is 1 where all atoms share a mode's energy equally.", "known_error": "They weren't checked against measurements. In four cells of various glasses, VASP's wavenumbers agreed within about 5 cm⁻¹ (root mean square). So small a cell describes the lowest band poorly, and overstates a localised mode's participation ratio.", "columns": ["per cent of the modes", "their mean diffusivity in mm²/s", "per cent of the conductivity at 300 K", "their mean participation ratio at Γ", "per cent of the infrared intensity at Γ, by the Born charges of cells 2, 3 and 5"], "by_wavenumber_per_cm": {"0 to 20": [3.2, 0.47, 13.8, 0.4, 1.4], "20 to 40": [12.0, 0.262, 29.1, 0.46, 4.2], "40 to 60": [14.3, 0.182, 23.9, 0.46, 8.0], "60 to 80": [13.9, 0.129, 16.4, 0.42, 12.8], "80 to 100": [10.2, 0.083, 7.8, 0.34, 9.9], "100 to 120": [6.9, 0.049, 3.1, 0.2, 16.7], "120 to 140": [5.0, 0.038, 1.7, 0.12, 17.6], "140 to 160": [6.4, 0.02, 1.2, 0.1, 9.4], "160 to 180": [7.2, 0.017, 1.1, 0.1, 7.7], "180 to 200": [8.8, 0.016, 1.2, 0.11, 5.8], "200 to 220": [6.4, 0.011, 0.6, 0.08, 3.3], "220 to 240": [3.9, 0.004, 0.1, 0.05, 1.9], "240 to 260": [1.6, 0.002, 0.0, 0.04, 1.3], "260 to 280": [0.2, 0.0, 0.0, 0.03, 0.1]}}, "dielectric_response": {"method": "Perturbation theory in r²SCAN+rVV10 by our DFT code, on one shifted k-point, with the ions' part from the harmonic modes at Γ. One soft mode can dominate that part in a cell, so these are medians over cells 2, 3 and 5.", "known_error": "These weren't checked against measurements, and defect levels in a quenched cell's gap can inflate them. In 99 chalcogenide cells the electronic constant was a median 6% above that of a method in VASP, and the static one 9%. In cells 2, 3 and 5, the program warned that the k-points may be too few for this response.", "electronic_dielectric_constant": 17.0, "static_dielectric_constant": 32.9, "mean_born_charges_e": {"As": 0.53, "Sb": 3.04, "Te": -1.03}}, "run_times": ["r²SCAN+rVV10 relaxation, perturbation theory with a field and Allen–Feldman sums in our DFT code, 5 runs (98 to 102 atoms): 1,138 to 3,227 s each on 16 vCPUs (AMD EPYC).", "r²SCAN+rVV10 relaxation, perturbation theory and Allen–Feldman sums in our DFT code, 3 runs (98 to 102 atoms): 1,000 to 2,981 s each on 16 vCPUs (AMD EPYC)."]}